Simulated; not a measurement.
{"formula": "ScNi2In2", "space_group": "P-3m1", "property": "Bader charges", "method": {"name": "r²SCAN, with Bader's analysis of the density", "program": "our DFT code", "known_error": "In our tests on over 100 crystals, our DFT code's and VASP's mean charges of an element differed by 0.01 e in the median, and by about 0.3 e at most, in perchlorates, where our DFT code's match a calculation with all the electrons."}, "notes": ["A Bader charge is not an oxidation state: in a salt it's usually smaller, and in an alloy it also counts how the atoms share the space.", "Our own script averages the atoms' charges, and gives any maximum of the density on a bond between two like atoms of a non-metal or metalloid to those atoms.", "Electrons between the atoms, as in an electride, count as an atom's unless the density has a maximum there."], "structure": {"cell": {"a": 4.411, "c": 5.205}, "sites": [["Sc", "1a", 0, 0, 0], ["Ni", "2d", "1/3", "2/3", 0.142], ["In", "2d", "1/3", "2/3", 0.6469]], "relaxed_in": "r²SCAN", "starting_structure": "a calculated one from the Alexandria database"}, "values": {"mean_charges_e": {"Sc": 1.52, "Ni": -0.82, "In": 0.06}, "mean_basin_volumes_Å3": {"Sc": 11.3, "Ni": 16.8, "In": 21.4}}, "ground_state": {"method": "r²SCAN", "program": "our DFT code", "energy_above_hull_meV_per_atom": 13, "magnetic_order": "none"}, "run_times": {"this_property": ["Our DFT code, r²SCAN single point with Bader charges (5 atoms, 1,152 k-points): 17 s on 4 vCPUs (AMD EPYC)."]}}